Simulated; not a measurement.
{"series": "Core levels after a step on several surfaces: first MoO₂Cl₂ binds at X–H and loses Cl as HCl; and in this step the grafted group loses Cl as HCl to another X–H", "what_changes": "the surface", "about": "These values are gathered from the members' own records, and the series may have further members that aren't given here. A pair of members is compared in the methods that have both. The methods disagree on it if two put it in opposite orders, each by more than any stated margin, and it's otherwise too close to tell if one is within that margin. Signs are counted likewise. A percentage is null where the mean size is within the margin. Agreement between methods doesn't show that they're right.", "quantities": [{"quantity": "Mo 3d5/2 binding energy from the clean face's vacuum level, in eV", "methods_and_checks": ["Plane-wave PAW DFT in VASP 6.6.1, as the difference of total energies with and without a core hole, corrected on a surface for the hole's periodic images. Each functional takes the same structure, which r²SCAN+rVV10 in our DFT code relaxed, mostly from a learned potential's proposal. Each element's binding energies are tied to one measured line, so the functionals' agreement on their size shows little, and it's their changes between members that test them. The runs have a frozen core, and on our test molecules r²SCAN's 2p shifts of Al, Si, P and S were on average 6 to 7% larger than all-electron PySCF's, by up to 0.6 eV, and some metals' were off by as large a share or more. A small shift whose initial- and final-state parts nearly cancel can be off by a larger one. A member with unlike atoms of an element gives the sort that its note names. Unless the quantity names an element, that atom can be of another element from one member to the next, as the one that binds comes first. Outside metals each face has its own zero, its vacuum level, so a change of binding energy between faces includes that of their potentials, and spectra wouldn't show it as it stands. Members can differ in their site and coverage, and their own records have the known errors."], "members": [{"member": "Si(100)-(2×1), with one OH and one H on each dimer, and every OH on the same side of the row", "note": "3d5/2 of Mo in MoO2, bonded to 2 O, and to 2 O of the surface; its own record has a doubt; its sort is unchecked against measurements. Its energy was slow to settle, probably as electrons drifted into a level that the hole pulls down, so every functional's value may include some or all of that transfer.", "r²SCAN": 236.13, "HSE06": 236.95, "PBEsol": 235.69}, {"member": "amorphous InGaZnO₄ with 6.9 OH per nm²", "note": "3d5/2 of Mo in MoO2, bonded to 2 O, and to 2 O of the surface; its own record has a doubt; its sort is unchecked against measurements. Its energy was slow to settle, probably as electrons drifted into a level that the hole pulls down, so every functional's value may include some or all of that transfer.", "r²SCAN": 236.95, "HSE06": 237.78, "PBEsol": 236.42}, {"member": "hydroxylated monoclinic HfO₂(-111), with 2.3 terminal OH and 2.3 bridging OH per nm²", "note": "3d5/2 of Mo in MoO2, bonded to 2 O, and to 3 O of the surface; its own record has a doubt; its sort is unchecked against measurements", "r²SCAN": 237.0, "HSE06": 237.77, "PBEsol": 236.53}, {"member": "hydroxylated monoclinic HfO₂(001), with 7.6 bridging OH per nm²", "note": "3d5/2 of Mo in MoO2, bonded to 2 O, and to 3 O of the surface; its own record has a doubt; its sort is unchecked against measurements. Its energy was slow to settle, probably as electrons drifted into a level that the hole pulls down, so every functional's value may include some or all of that transfer.", "r²SCAN": 237.46, "HSE06": 238.29, "PBEsol": 236.94}], "agreement": {"margin": 0.1, "all methods": {"on_each_member's_sign": {"agree": 4, "disagree": 0}, "on_each_pair's_order": {"agree": 5, "disagree": 0, "too_close_to_tell": 1}}, "HSE06 against r²SCAN": {"on_each_member's_sign": {"agree": 4, "disagree": 0}, "on_each_pair's_order": {"agree": 5, "disagree": 0, "too_close_to_tell": 1}, "mean_difference": 0.812, "mean_absolute_difference_as_percent_of_the_mean_size": 0.3, "mean_absolute_difference_in_changes_between_members_as_percent_of_their_mean_size": 4.7}, "PBEsol against r²SCAN": {"on_each_member's_sign": {"agree": 4, "disagree": 0}, "on_each_pair's_order": {"agree": 5, "disagree": 0, "too_close_to_tell": 1}, "mean_difference": -0.49, "mean_absolute_difference_as_percent_of_the_mean_size": 0.2, "mean_absolute_difference_in_changes_between_members_as_percent_of_their_mean_size": 7.9}}}, {"quantity": "O 1s binding energy from the clean face's vacuum level, in eV", "methods_and_checks": ["Plane-wave PAW DFT in VASP 6.6.1, as the difference of total energies with and without a core hole, corrected on a surface for the hole's periodic images. Each functional takes the same structure, which r²SCAN+rVV10 in our DFT code relaxed, mostly from a learned potential's proposal. Each element's binding energies are tied to one measured line, so the functionals' agreement on their size shows little, and it's their changes between members that test them. The runs have a frozen core, and on our test molecules r²SCAN's 2p shifts of Al, Si, P and S were on average 6 to 7% larger than all-electron PySCF's, by up to 0.6 eV, and some metals' were off by as large a share or more. A small shift whose initial- and final-state parts nearly cancel can be off by a larger one. A member with unlike atoms of an element gives the sort that its note names. Unless the quantity names an element, that atom can be of another element from one member to the next, as the one that binds comes first. Outside metals each face has its own zero, its vacuum level, so a change of binding energy between faces includes that of their potentials, and spectra wouldn't show it as it stands. Members can differ in their site and coverage, and their own records have the known errors."], "members": [{"member": "Si(100)-(2×1), with one OH and one H on each dimer, and every OH on the same side of the row", "note": "1s of O in MoO2, bonded to Mo; its own record has a doubt; its sort is unchecked against measurements. Its energy was slow to settle, probably as electrons drifted into a level that the hole pulls down, so every functional's value may include some or all of that transfer.", "r²SCAN": 535.15, "HSE06": 535.27, "PBEsol": 535.19}, {"member": "amorphous InGaZnO₄ with 6.9 OH per nm²", "note": "1s of O in MoO2, bonded to Mo; its sort is unchecked against measurements", "r²SCAN": 535.32, "HSE06": 535.39, "PBEsol": 535.34}, {"member": "hydroxylated monoclinic HfO₂(-111), with 2.3 terminal OH and 2.3 bridging OH per nm²", "note": "1s of O in MoO2, bonded to Mo, and to Hf of the surface; its own record has a doubt; its sort is unchecked against measurements", "r²SCAN": 535.27, "HSE06": 535.28, "PBEsol": 535.41}, {"member": "hydroxylated monoclinic HfO₂(001), with 7.6 bridging OH per nm²", "note": "1s of O in MoO2, bonded to Mo, and to Hf of the surface; its sort is unchecked against measurements", "r²SCAN": 535.61, "HSE06": 535.68, "PBEsol": 535.72}], "agreement": {"margin": 0.1, "all methods": {"on_each_member's_sign": {"agree": 4, "disagree": 0}, "on_each_pair's_order": {"agree": 4, "disagree": 0, "too_close_to_tell": 2}}, "HSE06 against r²SCAN": {"on_each_member's_sign": {"agree": 4, "disagree": 0}, "on_each_pair's_order": {"agree": 4, "disagree": 0, "too_close_to_tell": 2}, "mean_difference": 0.0675, "mean_absolute_difference_as_percent_of_the_mean_size": 0.0, "mean_absolute_difference_in_changes_between_members_as_percent_of_their_mean_size": 23.1}, "PBEsol against r²SCAN": {"on_each_member's_sign": {"agree": 4, "disagree": 0}, "on_each_pair's_order": {"agree": 5, "disagree": 0, "too_close_to_tell": 1}, "mean_difference": 0.0775, "mean_absolute_difference_as_percent_of_the_mean_size": 0.0, "mean_absolute_difference_in_changes_between_members_as_percent_of_their_mean_size": 30.1}}}, {"quantity": "shift from the substrate's own line, of a surface atom that the species has changed, in eV", "methods_and_checks": ["Plane-wave PAW DFT in VASP 6.6.1, as the difference of total energies with and without a core hole, corrected on a surface for the hole's periodic images. Each functional takes the same structure, which r²SCAN+rVV10 in our DFT code relaxed, mostly from a learned potential's proposal. Each element's binding energies are tied to one measured line, so the functionals' agreement on their size shows little, and it's their changes between members that test them. The runs have a frozen core, and on our test molecules r²SCAN's 2p shifts of Al, Si, P and S were on average 6 to 7% larger than all-electron PySCF's, by up to 0.6 eV, and some metals' were off by as large a share or more. A small shift whose initial- and final-state parts nearly cancel can be off by a larger one. A member with unlike atoms of an element gives the sort that its note names. Unless the quantity names an element, that atom can be of another element from one member to the next, as the one that binds comes first. Outside metals each face has its own zero, its vacuum level, so a change of binding energy between faces includes that of their potentials, and spectra wouldn't show it as it stands. Members can differ in their site and coverage, and their own records have the known errors."], "members": [{"member": "amorphous InGaZnO₄ with 6.9 OH per nm²", "note": "1s of surface O bonded to Ga, and to Mo of the species; its sort is unchecked against measurements", "r²SCAN": 1.25, "HSE06": 1.32, "PBEsol": 1.19}, {"member": "hydroxylated monoclinic HfO₂(-111), with 2.3 terminal OH and 2.3 bridging OH per nm²", "note": "4f7/2 of surface Hf bonded to 6 O, and to O of the species; its own record has a doubt; its sort is unchecked against measurements", "r²SCAN": 0.07, "HSE06": 0.08, "PBEsol": 0.08}, {"member": "hydroxylated monoclinic HfO₂(001), with 7.6 bridging OH per nm²", "note": "4f7/2 of surface Hf bonded to 6 O, and to O of the species; its sort is unchecked against measurements", "r²SCAN": -0.03, "HSE06": -0.02, "PBEsol": -0.01}], "agreement": {"margin": 0.1, "all methods": {"on_each_member's_sign": {"agree": 1, "disagree": 0, "too_close_to_tell": 2}, "on_each_pair's_order": {"agree": 2, "disagree": 0, "too_close_to_tell": 1}}, "HSE06 against r²SCAN": {"on_each_member's_sign": {"agree": 1, "disagree": 0, "too_close_to_tell": 2}, "on_each_pair's_order": {"agree": 2, "disagree": 0, "too_close_to_tell": 1}, "mean_difference": 0.03, "mean_absolute_difference_as_percent_of_the_mean_size": 6.7, "mean_absolute_difference_in_changes_between_members_as_percent_of_their_mean_size": 4.7}, "PBEsol against r²SCAN": {"on_each_member's_sign": {"agree": 1, "disagree": 0, "too_close_to_tell": 2}, "on_each_pair's_order": {"agree": 2, "disagree": 0, "too_close_to_tell": 1}, "mean_difference": -0.01, "mean_absolute_difference_as_percent_of_the_mean_size": 6.7, "mean_absolute_difference_in_changes_between_members_as_percent_of_their_mean_size": 6.3}}}]}